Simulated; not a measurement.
{"formula": "Y6Se2S3", "space_group": "R-3m", "property": "magnetic moments under pressure", "method": {"name": "r²SCAN, from cells of slightly less and more volume with the shape and atoms relaxed, at 0 K", "program": "dft", "known_error": "In our tests of r²SCAN on three strongly magnetic metals, the net moment's fall with pressure was within 12% of the measured one in two of them, but three times too small in YFe₂, and in 29 crystals whose d ln m/d ln V was 1 or more, another meta-GGA found no magnetic order in half, and typically differed by a factor of two in the rest."}, "notes": ["The remaining notes are on the crystal's structure and ground state.", "r²SCAN can give a metal moments that are too large, or that the real one lacks, and can choose the wrong order."], "caution": "The crystal's structure or ground state is in some doubt; see the notes after the results.", "structure": {"cell": {"a": 3.916, "c": 58.551}, "sites": [["Y", "6c", 0, 0, 0.0812], ["Y", "6c", 0, 0, 0.1906], ["Y", "6c", 0, 0, 0.3609], ["Se", "6c", 0, 0, 0.4447], ["S", "3a", 0, 0, 0], ["S", "6c", 0, 0, 0.2788]], "relaxed_in": "r²SCAN", "starting_structure": "a calculated one from the Alexandria database"}, "values": {"log_moment_slope_with_log_volume": -1.89, "hydrostatic_bulk_modulus_GPa": 80.5}, "ground_state": {"method": "r²SCAN", "program": "dft", "energy_above_hull_meV_per_atom": 11, "magnetic_order": "ferromagnetic", "kind_of_order_is_decided_in_this_method": false}, "notes_on_the_results": {"notes": ["With 2% less and more volume (steps of 0.02 in ln V), and the shape and atoms relaxed, in the same magnetic order, the pressure changes by +1.68 and −1.54 GPa, which is a bulk modulus of 80.5 GPa. Each 1% of volume changes a by 0.35% and c by 0.29%.", "The integral of the spin density's size, which is 0.12 μB per atom, changes by +3.58% when squeezed and by −3.98% when stretched, so d ln m/d ln V is −1.89. The net moment changes by +0.033 and −0.038 μB per formula unit.", "The remaining notes are on the crystal's structure and ground state.", "The magnetic order is undecided, since the lowest states are too close to rank with confidence."]}, "run_times": {"this_property": ["r²SCAN relaxation in a fixed cell, 5 runs (11 atoms, 338 k-points, spin-polarised): from 14 s (3 steps) to 33 s (5 steps) on 16 vCPUs (AMD EPYC), summing to 2.2 min."]}}